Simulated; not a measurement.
{"formula": "LiNiGaF6", "space_group": "P4_2nm", "property": "magnetic ground state among collinear orders", "method": {"name": "r²SCAN+U (U = 2.4 eV on Ni)", "program": "dft", "known_error": "On oxides and halides with a U in our tests, it told rightly whether a magnet has a net moment or is an antiferromagnet in 158 of 184, missed measured ordered moments by 0.3 μB on average, and gave an order to 10 of 11 that really have none. Its competing phases and elements may have used any of our builds. Put on one zero, their energies agreed within 0.13 meV per atom in nine of ten, but about one magnetic run in fifty ended in another state."}, "notes": ["The moments are spins alone, and a site's is that within a sphere whose radius is about 0.4 of its atom's shortest bond.", "In our tests on five chlorides and bromides, the gap in r²SCAN with a U was up to 1.5 eV too narrow. We have tested no fluoride, whose gap may be several eV too narrow."], "caution": "Some of these results are doubtful; see the notes after them.", "structure": {"cell": {"a": 4.605, "c": 8.969}, "sites": [["Li", "2a", 0, 0, 0], ["Ni", "2a", 0, 0, 0.3299], ["Ga", "2a", 0, 0, 0.6659], ["F", "4c", 0.1927, 0.1927, 0.5067], ["F", "4c", 0.1933, 0.1933, 0.8236], ["F", "4c", 0.2082, 0.2082, 0.1654]], "relaxed_in": "r²SCAN+U (U = 2.4 eV on Ni)", "starting_structure": "a calculated one from the Alexandria database"}, "values": {"magnetic_order": "antiferromagnetic", "kind_of_order_is_decided_in_this_method": true, "net_moment_μB_per_formula_unit": 0.0, "site_moments_μB": {"Ni": [1.76, -1.76]}, "list_of_orders": [{"order": "the ground state's order (spins opposed in half of the Ni–Ni pairs at 4.60 Å and half at 5.54 Å)", "energy_meV_per_magnetic_atom": -0.8}, {"order": "parallel spins", "energy_meV_per_magnetic_atom": 0}, {"order": "spins opposed in all of the Ni–Ni pairs at 4.60 Å and half at 5.54 Å", "energy_meV_per_magnetic_atom": 0.0}, {"order": "spins opposed in none of the Ni–Ni pairs at 4.60 Å and half at 5.54 Å", "energy_meV_per_magnetic_atom": 0.1}]}, "ground_state": {"method": "r²SCAN+U", "program": "dft", "energy_above_hull_meV_per_atom": 0}, "notes_on_the_results": {"notes": ["By their coarse meshes of k-points, the list's energies can be several meV off.", "Spins are opposed in half of the Ni–Ni pairs at 4.60 Å and in half at 5.54 Å. The spins form (100) layers 2.3 Å apart, two up and two down.", "This is the lowest state found from eight collinear starts. The list's distances and energies, per Ni, are from rougher runs with fewer k-points, on the structure relaxed from parallel spins. With the full k-points, and relaxed only where that promised a gain, this state lies 0.8 meV per Ni below parallel spins. Relaxing this order promised next to no gain, so its structure is the one to which the parallel start relaxed. The list leaves out further states, from +0.2 up."]}}